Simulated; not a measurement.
{"material": "amorphous SiO₂/largely crystalline HfO₂ with an oxide layer of 50% Dy and 50% V", "family": "dipole layers between amorphous silica and largely crystalline hafnia", "design": {"dopant": "Dy", "codopant": "V", "share": 50}, "added_cations_1e14_per_cm2": {"Dy": 3.63, "V": 3.63}, "method": "Learned potentials made this structure. NEP89 quenched the two films, and PET-MAD relaxed them, and then, with every mass set to 25 u, melted the middle of the stack at 5000 K, held it at 3200 K for 4.5 ps, cooled it to 1400 K in 9 ps and then to 100 K, and relaxed it. r²SCAN in our DFT code at 500 eV (PAW, Γ point, dipole correction) then relaxed it for up to 12 steps, towards 0.12 eV/Å. Atoms tagged 0 stayed where the potentials put them, and those tagged 2 moved as one body. The undoped stacks' and crystalline oxides' values were calculated beforehand in our DFT code, with the same PAW files. A threshold shift is the vacuum step of a blank, which is the same stack with a layer of HfO₂, less this stack's. The learned potential is poor for open 4f shells, so it melted Y in place of Dy, and only the DFT relaxation tells the two apart. There Dy is trivalent, with its 4f electrons held in the core, so their levels are left out of the gap.", "check_against_measurements": "This method missed its check: for six elements, differences between mean shifts were 0.32 V off, where 0.25 was allowed and predicting no change gives 0.44. That supports a large change's direction, and not its size. The other quantities are unchecked. Measured with Dy alone, in other stacks: about −0.25 V from a 1 nm cap, of which an unknown share reached the interface (Van Elshocht et al., Journal of Vacuum Science and Technology B 27, 209, 2009). No measured shift was compared for V.", "limits": "There is no silicon channel, gate metal or fixed charge, and the layer was put at the interface by hand. The potentials have no explicit long-range electrostatics. PET-MAD's energies favour large dipoles more than r²SCAN's do, so it probably exaggerates differences between layers. The slab's free faces can set its gap. The melt's height is fixed by an assumed volume for each oxide, which the added thickness mostly repeats.", "note": "This is one small glass. Its step scatters from glass to glass by 0.6 to 1.2 V, depending on the layer, so only the mean of many is a prediction. A state's shares are as our DFT code divides it among the atoms, and another division would give other shares.", "caution": "Some of these results are doubtful; see the notes after them.", "zero_of_the_shifts": "The blank only adds HfO₂ to HfO₂, which should shift nothing, yet its vacuum step lies 0.26 ± 0.05 V from that of the stack with no layer, for an unknown cause. So the zero of these shifts is unsure by about that much, and those from the blank were mostly more negative than the measured ones.", "threshold_shift_of_all_cells_V": {"mean": -0.297, "standard_error": 0.083, "cells": 126, "mean_from_the_stack_with_no_layer": -0.037}, "r2SCAN": {"vacuum_step_hafnia_less_silica_eV": -1.704, "slab_gap_eV": 2.268, "highest_filled_state_shares": {"O": 0.96, "Si": 0.03, "Hf": 0.0, "Dy": 0.01, "V": 0.0}, "lowest_empty_state_shares": {"O": 0.27, "Si": 0.0, "Hf": 0.01, "Dy": 0.0, "V": 0.71}, "threshold_shift_V": 1.157, "largest_force_left_eV_per_angstrom": 0.15, "dopants": {"Dy": {"effective_coordination_number": 5.17, "oxygen_bond_angstrom": 2.264, "share_of_its_oxygens_on_Si": 0.19, "share_of_its_oxygens_on_Hf": 0.44}, "V": {"effective_coordination_number": 3.7, "oxygen_bond_angstrom": 1.716, "share_of_its_oxygens_on_Si": 0.2, "share_of_its_oxygens_on_Hf": 0.27}}, "Si_O_Si_bridges": 45, "oxygens_on_one_Si": 6, "O_O_bonds": 0}, "structure_from_the_learned_potentials": {"cell_angstrom": [10.5, 10.5, 30.0], "elements": "O O Si Si O O O O O Si O O O Si Si Si O O Si O Si O O Si O Si O Si O O O O O O O Si Si O Si O Si Si Si O O O Si Si O Si O O O O Si O O Si O O O O O O Si O O O O O Si O Hf O O O O Hf Hf Hf O O O O O Hf O Hf O Hf O O O O Hf Hf O O Hf O O O Hf Hf Hf O O O O Hf O O Hf O O Hf Hf O O O O O O O O Hf O Hf O O O O Hf O O O Hf Hf O Hf O O Hf O Dy O Dy O O O O Dy O O V Dy O V O V O V O O O O O O", "tags": "010111000101001111101011001110110110000000100001010000011011101101010011221212221111212121112222121211121222112221121122122111121112122122211212111111111111111111111111", "positions_angstrom": [[4.548, 9.423, 6.409], [9.846, 3.479, 9.463], [1.286, 8.733, 9.018], [0.325, 2.273, 9.97], [2.542, 9.549, 12.843], [10.066, 1.239, 10.959], [8.358, 1.677, 8.58], [8.595, 7.397, 7.873], [8.01, 4.345, 7.685], [4.701, 5.361, 10.02], [7.079, 8.586, 5.92], [8.632, 1.901, 13.221], [4.397, 6.359, 8.796], [4.321, 5.8, 7.3], [2.535, 8.434, 11.695], [1.646, 10.278, 13.936], [8.915, 8.617, 10.146], [8.114, 4.707, 12.431], [9.06, 5.776, 11.772], [0.946, 1.65, 8.562], [9.368, 7.299, 9.294], [2.76, 8.645, 8.331], [5.926, 1.386, 9.815], [2.765, 3.68, 11.42], [8.089, 6.135, 5.694], [7.242, 4.876, 6.34], [4.055, 8.266, 11.163], [4.719, 2.475, 9.724], [2.038, 7.037, 12.338], [6.336, 0.711, 5.438], [5.676, 6.171, 11.001], [4.402, 5.904, 15.531], [6.229, 2.314, 7.477], [6.662, 8.59, 11.531], [1.056, 5.811, 14.55], [0.662, 1.818, 6.951], [0.393, 9.435, 6.344], [3.767, 2.085, 8.411], [6.037, 2.273, 5.879], [2.039, 2.406, 6.375], [8.977, 3.139, 8.148], [6.831, 1.205, 8.478], [9.549, 0.852, 12.472], [0.237, 0.528, 6.045], [6.647, 10.227, 7.856], [4.456, 2.57, 5.738], [3.451, 2.866, 6.994], [8.287, 8.615, 11.642], [1.895, 8.942, 5.902], [1.389, 5.676, 12.98], [9.952, 2.892, 6.866], [6.951, 3.549, 5.368], [3.434, 4.455, 7.276], [9.718, 8.455, 5.75], [8.378, 7.651, 6.286], [5.371, 3.965, 9.532], [1.47, 2.963, 10.835], [3.227, 8.516, 6.757], [8.755, 9.938, 12.393], [0.099, 5.364, 12.078], [0.388, 0.561, 13.383], [3.613, 6.975, 6.429], [2.399, 4.35, 12.861], [3.938, 2.551, 11.163], [6.135, 9.835, 6.359], [8.885, 6.019, 10.158], [0.512, 7.299, 9.195], [8.798, 7.283, 12.446], [0.296, 9.447, 7.957], [5.799, 5.492, 6.734], [5.416, 7.6, 11.727], [1.605, 9.145, 10.548], [1.476, 0.163, 23.102], [5.311, 8.917, 22.623], [9.837, 9.703, 16.739], [0.108, 0.167, 24.575], [1.172, 7.285, 21.004], [9.313, 1.913, 24.203], [1.475, 7.163, 23.101], [9.313, 8.911, 24.205], [0.906, 3.807, 17.415], [1.074, 1.748, 19.062], [6.474, 0.27, 20.87], [1.048, 8.896, 18.902], [5.356, 7.166, 24.581], [7.734, 7.166, 19.053], [8.168, 0.163, 24.631], [10.463, 5.407, 20.492], [2.588, 1.913, 22.819], [2.272, 3.431, 19.05], [3.951, 3.904, 20.234], [3.57, 1.787, 18.994], [0.109, 7.166, 24.576], [8.168, 3.664, 24.63], [4.06, 8.912, 24.206], [6.725, 7.163, 23.108], [6.006, 5.988, 18.733], [0.061, 5.419, 22.618], [2.458, 7.309, 19.35], [7.836, 1.913, 22.819], [3.962, 0.192, 20.847], [9.113, 0.228, 20.748], [9.463, 3.58, 17.803], [1.476, 3.663, 23.102], [5.095, 8.928, 20.504], [8.167, 7.162, 24.632], [5.356, 0.165, 24.58], [7.837, 5.414, 22.818], [3.656, 8.988, 19.038], [5.038, 2.023, 20.51], [7.839, 8.912, 22.819], [5.357, 3.665, 24.582], [4.06, 5.413, 24.208], [4.27, 9.072, 15.816], [1.25, 3.553, 20.966], [4.061, 1.912, 24.208], [7.711, 0.18, 19.247], [1.555, 5.45, 19.232], [0.061, 8.918, 22.619], [5.31, 5.418, 22.624], [8.783, 8.977, 19.06], [0.108, 3.664, 24.574], [2.915, 3.664, 24.63], [6.295, 8.991, 18.87], [3.236, 4.987, 10.585], [10.235, 1.913, 20.507], [6.376, 3.652, 21.006], [6.725, 0.162, 23.108], [6.16, 3.184, 16.286], [9.428, 3.727, 20.017], [9.235, 7.01, 20.53], [2.916, 0.163, 24.63], [5.319, 5.385, 20.514], [0.061, 1.918, 22.617], [2.589, 8.914, 22.815], [1.165, 0.052, 20.98], [9.312, 5.413, 24.204], [6.724, 3.664, 23.108], [5.309, 1.918, 22.624], [2.467, 0.13, 19.409], [1.365, 9.202, 15.133], [2.915, 7.163, 24.629], [10.217, 8.888, 20.525], [2.588, 5.414, 22.817], [5.238, 7.42, 17.072], [6.553, 7.22, 20.945], [2.26, 5.371, 16.292], [3.722, 3.748, 17.392], [2.221, 10.352, 17.25], [7.088, 5.801, 14.852], [4.658, 1.096, 16.53], [7.628, 3.528, 14.091], [3.186, 6.792, 17.594], [8.882, 1.706, 18.563], [5.087, 2.605, 17.343], [8.981, 6.285, 16.052], [3.997, 7.03, 20.598], [0.726, 8.967, 16.824], [7.493, 7.426, 17.041], [5.515, 5.735, 14.227], [6.099, 1.942, 18.72], [3.451, 10.486, 16.03], [5.454, 4.231, 13.555], [5.221, 7.211, 13.289], [9.062, 5.573, 18.271], [8.885, 4.036, 15.98], [0.445, 7.27, 16.78], [2.734, 0.792, 14.653]]}, "structure_after_r2SCAN": {"cell_angstrom": [10.5, 10.5, 30.0], "elements": "O O Si Si O O O O O Si O O O Si Si Si O O Si O Si O O Si O Si O Si O O O O O O O Si Si O Si O Si Si Si O O O Si Si O Si O O O O Si O O Si O O O O O O Si O O O O O Si O Hf O O O O Hf Hf Hf O O O O O Hf O Hf O Hf O O O O Hf Hf O O Hf O O O Hf Hf Hf O O O O Hf O O Hf O O Hf Hf O O O O O O O O Hf O Hf O O O O Hf O O O Hf Hf O Hf O O Hf O Dy O Dy O O O O Dy O O V Dy O V O V O V O O O O O O", "tags": "010111000101001111101011001110110110000000100001010000011011101101010011221212221111212121112222121211121222112221121122122111121112122122211212111111111111111111111111", "positions_angstrom": [[4.548, 9.423, 6.409], [9.835, 3.537, 9.445], [1.286, 8.733, 9.018], [0.465, 2.466, 9.922], [2.778, 9.71, 12.732], [10.407, 1.491, 11.075], [8.358, 1.677, 8.58], [8.595, 7.397, 7.873], [8.01, 4.345, 7.685], [4.902, 5.453, 10.022], [7.079, 8.586, 5.92], [8.978, 2.172, 13.324], [4.397, 6.359, 8.796], [4.321, 5.8, 7.3], [2.682, 8.525, 11.651], [2.007, 10.504, 13.87], [9.014, 8.778, 10.081], [8.218, 5.177, 12.799], [9.136, 6.096, 11.892], [0.946, 1.65, 8.562], [9.369, 7.377, 9.3], [2.76, 8.645, 8.331], [5.921, 1.41, 9.816], [2.853, 3.864, 11.432], [8.089, 6.135, 5.694], [7.242, 4.876, 6.34], [4.18, 8.338, 11.048], [4.716, 2.506, 9.723], [2.217, 7.171, 12.4], [6.336, 0.711, 5.438], [5.978, 6.376, 10.789], [4.296, 6.21, 15.279], [6.229, 2.314, 7.477], [6.788, 8.838, 11.463], [1.063, 6.093, 14.56], [0.662, 1.818, 6.951], [0.393, 9.435, 6.344], [3.767, 2.085, 8.411], [6.037, 2.273, 5.879], [2.039, 2.406, 6.375], [8.977, 3.139, 8.148], [6.831, 1.205, 8.478], [9.806, 1.071, 12.533], [0.237, 0.528, 6.045], [6.647, 10.227, 7.856], [4.456, 2.57, 5.738], [3.451, 2.866, 6.994], [8.413, 8.91, 11.584], [1.895, 8.942, 5.902], [1.454, 5.855, 13.013], [9.952, 2.892, 6.866], [6.951, 3.549, 5.368], [3.434, 4.455, 7.276], [9.718, 8.455, 5.75], [8.378, 7.651, 6.286], [5.413, 3.99, 9.538], [1.619, 3.405, 10.516], [3.227, 8.516, 6.757], [8.862, 10.267, 12.29], [0.172, 5.641, 12.067], [0.599, 0.594, 13.437], [3.613, 6.975, 6.429], [2.325, 4.435, 12.874], [3.914, 2.624, 11.155], [6.135, 9.835, 6.359], [8.848, 6.192, 10.282], [0.512, 7.299, 9.195], [8.958, 7.647, 12.474], [0.296, 9.447, 7.957], [5.799, 5.492, 6.734], [5.599, 7.758, 11.564], [1.648, 9.143, 10.544], [1.852, 0.756, 23.061], [5.687, 9.51, 22.582], [10.318, 10.295, 16.599], [0.484, 0.76, 24.534], [1.571, 7.861, 20.956], [9.689, 2.506, 24.161], [1.852, 7.756, 23.06], [9.689, 9.505, 24.164], [1.167, 4.358, 17.417], [1.45, 2.325, 19.057], [6.854, 0.872, 20.874], [1.415, 9.411, 18.829], [5.732, 7.759, 24.54], [8.084, 7.812, 18.906], [8.544, 0.756, 24.59], [10.906, 6.014, 20.482], [2.964, 2.506, 22.778], [2.629, 4.012, 19.005], [4.336, 4.501, 20.184], [3.941, 2.38, 18.934], [0.485, 7.759, 24.535], [8.544, 4.257, 24.588], [4.437, 9.505, 24.165], [7.101, 7.756, 23.066], [6.35, 6.584, 18.633], [0.437, 6.012, 22.577], [2.895, 7.881, 19.292], [8.212, 2.507, 22.778], [4.342, 0.816, 20.809], [9.499, 0.81, 20.724], [9.724, 4.178, 17.762], [1.852, 4.256, 23.06], [5.486, 9.51, 20.47], [8.544, 7.756, 24.591], [5.733, 0.758, 24.539], [8.213, 6.007, 22.777], [4.011, 9.576, 19.087], [5.41, 2.617, 20.473], [8.215, 9.506, 22.778], [5.733, 4.258, 24.54], [4.436, 6.006, 24.166], [4.734, 9.546, 15.844], [1.63, 4.165, 20.929], [4.437, 2.505, 24.167], [8.07, 0.767, 19.245], [1.935, 6.041, 19.123], [0.438, 9.511, 22.578], [5.686, 6.011, 22.583], [9.2, 9.6, 18.977], [0.484, 4.258, 24.533], [3.292, 4.257, 24.588], [6.716, 9.618, 18.906], [3.577, 5.205, 10.893], [10.578, 2.52, 20.454], [6.769, 4.235, 20.954], [7.102, 0.755, 23.067], [6.438, 3.62, 16.271], [9.828, 4.39, 19.954], [9.637, 7.566, 20.349], [3.292, 0.756, 24.589], [5.731, 5.972, 20.455], [0.437, 2.511, 22.576], [2.966, 9.507, 22.774], [1.543, 0.6, 20.93], [9.688, 6.006, 24.162], [7.1, 4.257, 23.066], [5.686, 2.512, 22.582], [2.854, 0.72, 19.374], [1.976, 9.54, 15.2], [3.291, 7.756, 24.588], [10.597, 9.471, 20.463], [2.964, 6.007, 22.776], [5.641, 7.592, 16.724], [6.947, 7.787, 20.891], [2.321, 5.998, 16.354], [4.046, 4.318, 17.374], [2.598, 10.86, 17.224], [6.935, 6.3, 15.196], [4.82, 1.642, 16.439], [7.859, 3.712, 14.248], [3.539, 7.418, 17.491], [9.224, 2.333, 18.601], [5.325, 3.08, 17.326], [9.176, 6.762, 15.877], [4.393, 7.575, 20.562], [1.118, 9.445, 16.835], [7.84, 8.094, 16.923], [5.584, 5.94, 14.192], [6.421, 2.43, 18.664], [3.757, 10.879, 15.915], [5.694, 4.393, 13.637], [5.43, 7.321, 13.115], [9.256, 6.144, 18.039], [9.122, 4.506, 15.901], [0.676, 7.77, 16.71], [3.097, 1.104, 14.434]]}, "notes_on_the_results": {"known_limit": "Where our DFT code holds a lanthanide's 4f shell in the core, it uses pslibrary's PAW files with an added f projector. That projector was set by agreement with VASP, so a repeat in VASP isn't wholly independent. "}, "run_times": ["melt and quench of 2 cells with the learned potential PET-MAD, 64 runs (168 atoms): 2,543 to 5,725 s each on 4 vCPUs (AMD EPYC, Intel Xeon).", "r²SCAN relaxation in our DFT code, 128 runs (168 atoms): 115 to 1,198 s each on 16 vCPUs (AMD EPYC, Intel Xeon).", "HSE06 single point in our DFT code, 4 runs (168 atoms): 693 to 1,513 s each on 16 vCPUs (AMD EPYC, Intel Xeon)."]}